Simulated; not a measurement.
{"formula": "Ba2InSbSe5", "space_group": "Cmc2_1", "property": "the gap, split-off energies, and Rashba and valley splittings of an insulator", "method": {"name": "a study of the band edges with spin–orbit coupling, starting from the crystal as relaxed in r²SCAN+rVV10", "program": "dft", "settings": {"functional": "r2SCAN"}, "run_in": "r²SCAN with spin–orbit coupling", "as_run": ["The DFT code calculated the crystal again in r²SCAN with spin–orbit coupling, self-consistently and with no atom moved."], "in_general": "The DFT code finds the band edges self-consistently with spin–orbit coupling, on the ground state's structure. A Rashba or other linear coefficient is half the slope at which the spins' branches part, from where time reversal joins them. In r²SCAN, split-off energies lie typically 5% under the measurements in Carrier and Wei (arXiv:cond-mat/0403409). One giant Rashba splitting matches Sakano's photoemission (arXiv:1205.3005). The gaps are too narrow. The DFT code gives the levels and spins. Our own scripts take their differences and slopes, and take the crystal field out of a split-off energy by Hopfield's model."}, "notes": ["The DFT code calculated the crystal again in r²SCAN with spin–orbit coupling, self-consistently and with no atom moved."], "values": {"band_gap_with_spin–orbit_coupling_in_r²SCAN_in_eV": 1.12, "split-off_energy_of_the_valence_edge_in_r²SCAN_in_eV": null, "spin_splitting_at_the_valence_edge_in_r²SCAN_in_meV": 15, "linear_coefficient_of_the_valence_edge's_spin_splitting_in_r²SCAN_in_eV_Å": null, "share_of_Rashba's_pattern_in_the_valence_edge's_spins_in_r²SCAN_in_%": null, "share_of_the_valence_edge's_spins_on_one_axis_in_r²SCAN_in_%": null, "overall_share_of_the_valence_edge's_spins_on_one_axis_in_r²SCAN_in_%": null, "split-off_energy_of_the_conduction_edge_in_r²SCAN_in_eV": null, "spin_splitting_at_the_conduction_edge_in_r²SCAN_in_meV": 0, "linear_coefficient_of_the_conduction_edge's_spin_splitting_in_r²SCAN_in_eV_Å": 0.17, "share_of_Rashba's_pattern_in_the_conduction_edge's_spins_in_r²SCAN_in_%": 67, "share_of_the_conduction_edge's_spins_on_one_axis_in_r²SCAN_in_%": 97, "overall_share_of_the_conduction_edge's_spins_on_one_axis_in_r²SCAN_in_%": 97, "valley_splitting_of_the_valence_edge_in_r²SCAN_in_meV": 15}, "structure": {"cell": {"a": 4.304, "b": 19.022, "c": 13.157}, "sites": [["Ba", "4a", 0, 0.1134, 0], ["Ba", "4a", 0, 0.1297, 0.3788], ["In", "4a", 0, 0.4393, 0.2418], ["Sb", "4a", 0, 0.218, 0.6658], ["Se", "4a", 0, 0.0439, 0.6306], ["Se", "4a", 0, 0.2836, 0.0252], ["Se", "4a", 0, 0.3104, 0.3213], ["Se", "4a", 0, 0.3545, 0.687], ["Se", "4a", 0, 0.4963, 0.9121]], "relaxed_in": "r²SCAN+rVV10", "starting_structure": "a measured one from the Crystallography Open Database"}, "notes_on_the_results": {"notes": ["Band gap with the coupling: 1.12 eV, indirect, from a point near k = (0.26, 0.99, 0) to Γ, against 1.14 eV without it. Here k is in the reciprocal axes of the conventional cell.", "Without the coupling, neither edge is a threefold level that lies clear of the other bands, so no split-off energy is given.", "Spins at the valence edge: the band's two branches lie 15 meV apart, with their spins roughly along [1 −3 0]. The edge is a valley away from the k-points at which time reversal makes them meet, so it has no linear coefficient. Of such points the band comes nearest to the edge at the zone-boundary point k = (0.5, 0.5, 0.5), 388 meV lower, near which its branches part by 2αk, with α of 0.42 eV Å along [0 0 1] and next to nothing across it.", "Spins at the conduction edge: the band's two branches lie within 1 meV of each other. Near Γ they part by 2αk, with a linear coefficient α of 0.17 eV Å along [1 0 0] and next to nothing across it. The spins keep mostly to one axis, along [0 1 0]. Their component along it makes up 97% of their squared length, with each direction of k weighted by its splitting squared. By the same measure, Rashba's pattern makes up 67%."]}, "run_times": {"this_calculation": ["r²SCAN single point, 2 runs (18 atoms): 50 s (20 k-points) and 2.4 min (80 k-points) on 4 vCPUs (Intel Xeon).", "r²SCAN single point with band energies, 2 runs (18 atoms, 20 k-points): 12 s (bands at 21 k-points) and 18 s (bands at 49 k-points) on 16 vCPUs (AMD EPYC).", "r²SCAN single point with band energies (18 atoms, 20 k-points, bands at 17 k-points): 2.0 min on 4 vCPUs (Intel Xeon).", "r²SCAN+SOC single point with band energies (18 atoms, 20 k-points, with a search for the band edges over many further k-points): 2.9 min on 16 vCPUs (AMD EPYC).", "Together these used 75 vCPU-minutes."]}}